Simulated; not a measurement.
{"formula": "ZnSnP2O7", "space_group": "P-1", "property": "orbital make-up of the electronic states", "method": {"name": "r²SCAN, with Löwdin's projections of the states", "program": "our DFT code", "known_error": "In our tests on 61 crystals, our DFT code and VASP agreed within 0.05 eV on a centre and 1 point on a share nine times in ten, but another choice of orbitals often changes a share by 10 to 60% of itself, and typically moves a centre by 0.1 eV, or by 0.3 for an early metal's d and 0.7 for a metal's p."}, "notes": ["Our DFT code projects the states on free atoms' orbitals, made orthogonal by Löwdin's method, and our own script averages over energy, so counts and shares are approximate.", "A shell's centre is the mean energy of the middle 80% of its filled states, over all its element's atoms, and its marks are the means around their 10% and 90% points. Its count includes its share of the bonds, so a formally empty shell has one too.", "In our tests against measurement (in arXiv:1505.05245 and arXiv:2007.11150), r²SCAN put the d states of Zn and Cd 1.6 to 3.2 eV too high.", "Energies are from the valence-band top, and states are counted down to −12 eV, or −17 for Zn 3d and Sn 5s. A shell may have gaps between its marks, so its centre is a mean and needn't be a level. Weight in a distant band can pull a mark far out, and the centre too.", "The shares of the highest filled and the lowest empty state are means over any states that are degenerate with them. Those within 0.3 eV can differ, since a flatter band nearby can outweigh that state.", "These states are calculated without spin–orbit coupling, which would split Sn 5p.", "The remaining notes are on the crystal's structure and ground state.", "The gap in r²SCAN is typically 20 to 30% too narrow, by our tests."], "caution": "Some of these results are doubtful; see the notes after them.", "structure": {"cell": {"a": 6.816, "b": 6.854, "c": 7.269, "alpha": 70.4, "beta": 85.64, "gamma": 73.87}, "sites": [["Zn", "2i", 0.2106, 0.4609, 0.0798], ["Sn", "2i", 0.268, 0.7786, 0.4065], ["P", "2i", 0.1834, 0.3092, 0.7083], ["P", "2i", 0.3653, 0.8359, 0.8269], ["O", "2i", 0.033, 0.28, 0.5862], ["O", "2i", 0.0809, 0.4106, 0.8653], ["O", "2i", 0.2146, 0.834, 0.6846], ["O", "2i", 0.318, 0.0767, 0.8363], ["O", "2i", 0.3329, 0.4303, 0.5905], ["O", "2i", 0.3338, 0.6959, 0.0335], ["O", "2i", 0.413, 0.2179, 0.2352]], "relaxed_in": "r²SCAN", "starting_structure": "a calculated one from the Materials Project"}, "values": {"filled_shells": {"Zn 3d": {"electrons_per_atom": 9.9, "centre_eV": -5.49, "lower_mark_eV": -7.0, "upper_mark_eV": -3.5}, "Sn 5s": {"electrons_per_atom": 1.8, "centre_eV": -3.26, "lower_mark_eV": -8.5, "upper_mark_eV": -0.3}, "Sn 5p": {"electrons_per_atom": 1.0, "centre_eV": -4.05, "lower_mark_eV": -7.8, "upper_mark_eV": -0.4}, "P 3p": {"electrons_per_atom": 1.1, "centre_eV": -6.6, "lower_mark_eV": -10.2, "upper_mark_eV": -3.5}, "O 2p": {"electrons_per_atom": 5.1, "centre_eV": -4.28, "lower_mark_eV": -8.2, "upper_mark_eV": -1.9}}, "shares_within_0.3_eV_of_the_valence_band_top_percent": {"O 2p": 45, "Sn 5s": 40, "Sn 5p": 11, "P 3p": 1, "the rest": 3}, "shares_within_0.3_eV_of_the_conduction_band_bottom_percent": {"Sn 5p": 35, "O 2p": 9, "P 3p": 2, "Sn 5s": 1, "the rest": 52}, "shares_of_the_highest_filled_state_percent": {"O 2p": 48, "Sn 5s": 39, "Sn 5p": 10, "the rest": 2}, "shares_of_the_lowest_empty_state_percent": {"Sn 5p": 25, "O 2p": 9, "P 3p": 3, "Sn 5s": 1, "the rest": 62}}, "ground_state": {"method": "r²SCAN", "program": "our DFT code", "energy_above_hull_meV_per_atom": 39, "magnetic_order": "none"}, "notes_on_the_results": {"notes": ["What a shell has below the lowest energy that is counted, as in the 2s bands of N, O and F, is left out, so its count can be short. That limit may run through a band here, so the marks and centres of P 3p may depend on it.", "The rest of the states lies in shells that aren't named, such as most elements' outer s, or in no orbital, as between the atoms. At the conduction-band bottom it is so large that the named shells are a poor description. Most metals' empty p shells aren't projected on, so their neighbours' counts and shares take in part of that weight.", "The remaining notes are on the crystal's structure and ground state.", "Another structure of this formula, one from the Materials Project in space group P2_1/c, lies 7 meV per atom below the crystal."]}, "run_times": {"this_property": ["Our DFT code, r²SCAN single point with density of states (22 atoms, 4×4×4 k-mesh, 648-point k-mesh for the density of states): 83 s on 16 vCPUs (AMD EPYC)."]}}